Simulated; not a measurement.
{"formula": "CoCrI6", "space_group": "C2/c", "property": "magnetic ground state among collinear orders", "method": {"name": "r²SCAN+U+rVV10 (U = 2.3 eV on Co and 1 eV on Cr)", "program": "dft", "known_error": "On oxides and halides with a U in our tests, it told rightly whether a magnet has a net moment or is an antiferromagnet in 158 of 184, missed measured ordered moments by 0.3 μB on average, and gave an order to 10 of 11 that really have none. Its competing phases and elements may have used any of our builds. Put on one zero, their energies agreed within 0.13 meV per atom in nine of ten, but about one magnetic run in fifty ended in another state."}, "notes": ["The moments are spins alone, and a site's is that within a sphere whose radius is about 0.4 of its atom's shortest bond.", "A label such as I1 counts that element's sites, in the structure's order.", "The values with spin–orbit coupling rest on a further run, with no atom moved and the spins started along c. All the others leave it out.", "The polarisation is averaged over about 0.1 eV.", "Moments that are too large can reverse the polarisation's sign, as they do in iron."], "caution": "Some of these results are doubtful; see the notes after them.", "values": {"magnetic_order": "ferromagnetic", "kind_of_order_is_decided_in_this_method": true, "net_moment_μB_per_formula_unit": 5.0, "magnetisation_T": 0.22, "site_moments_μB": {"Co": 2.53, "Cr": 3.15, "I1": -0.1, "I2": -0.12, "I3": -0.1}, "spin_polarisation_at_fermi_level_percent": 95, "with_spin_orbit": {"sizes_of_spin_moments_μB": {"Co": 2.55, "Cr": 3.16}, "net_spin_moment_μB_per_formula_unit": 5.46}, "without_it_on_the_same_k_points": {"sizes_of_spin_moments_μB": {"Co": 2.53, "Cr": 3.15}, "net_spin_moment_μB_per_formula_unit": 5.01}, "list_of_orders": [{"order": "parallel spins", "energy_meV_per_magnetic_atom": 0}, {"order": "spins opposed in all of the Co–Cr pairs at 3.98 Å and all of the Cr–Cr pairs at 6.51 Å", "energy_meV_per_magnetic_atom": 11.1}, {"order": "spins opposed in 2/3 of the Co–Cr pairs at 3.98 Å and none of the Cr–Cr pairs at 6.51 Å", "energy_meV_per_magnetic_atom": 13.6}, {"order": "Co opposed to Cr (spins opposed in all of the Co–Cr pairs at 3.98 Å and none of the Cr–Cr pairs at 6.51 Å)", "energy_meV_per_magnetic_atom": 14.7}]}, "structure": {"cell": {"a": 6.834, "b": 12.035, "c": 13.027, "beta": 91.21}, "sites": [["Co", "4e", 0, 0.1694, 0.25], ["Cr", "4e", 0, 0.5004, 0.25], ["I", "8f", 0.1538, 0.3366, 0.3721], ["I", "8f", 0.1759, 0.006, 0.3691], ["I", "8f", 0.1731, 0.3402, 0.8709]], "relaxed_in": "r²SCAN+U+rVV10 (U = 2.3 eV on Co and 1 eV on Cr)", "starting_structure": "a guess, made by putting other elements into another crystal's structure, and relaxing or resizing it with learned potentials"}, "ground_state": {"method": "r²SCAN+U+rVV10", "program": "dft", "energy_above_hull_meV_per_atom": 72}, "notes_on_the_results": {"notes": ["By their coarse meshes of k-points, the list's energies can be several meV off.", "This is the lowest state found from 31 collinear starts. The list's distances and energies, per Co or Cr atom, are from rougher runs with fewer k-points, on one structure close to the final one. With the two compared states relaxed and with the full k-points, the best other state lies 6.4 meV per Co or Cr atom higher. The list leaves out further states, from +15.5 up.", "The electrons with a U may settle in several states, and this is the lowest that a search found in this cell. A run that starts from free atoms' orbitals, with high parallel spins, ends instead in an insulator. That lies 80 meV per atom above the lowest state that a search of the orbitals finds, with both on a starting guess that a learned potential had relaxed and DFT hadn't.", "The minority spin has a gap of 1.90 eV, with the Fermi level within 0.05 eV of its lower edge.", "The crystal comes out as a metal with its U, which suits insulators: a U favours moments, and an order of charges or orbitals that would open a gap can be missed."]}}